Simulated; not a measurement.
{"formula": "Ca2PaScP4", "space_group": "P2/m", "property": "relaxed structure and formation energy", "method": {"name": "r²SCAN", "program": "dft", "known_error": "On compounds of Pa to Cm in our tests, with or without rVV10, it missed over 50 measured formation enthalpies by 0.07 to 0.08 eV per atom and 147 volumes by 2.2% on average. Its competing phases and elements may have used any of our builds. Put on one zero, their energies agreed within 0.13 meV per atom in nine of ten, but about one magnetic run in fifty ended in another state."}, "notes": ["A learned potential took the relaxation's first steps, and DFT finished it. No distortion of lower symmetry was looked for, except any that an order of spins or orbitals brings, so the crystal may be unstable against one.", "The values with spin–orbit coupling rest on a further run, with no atom moved. All the others leave it out. With Pa to Cm we haven't tested the coupling's effect on the formation energy against measurement, and it can differ much between functionals and between programs.", "The hull is built from a list of measured and predicted phases of these elements, in the same method. Most of those were relaxed by a learned potential and then loosely by DFT, which in a few left the potential's cell as it was.", "In our tests the cohesive energies of 22 transition metals missed by 0.4 eV per atom on average, and a compound carries its elements' errors in proportion.", "In our tests the cohesive energies of Th to Cm missed by up to 1 eV per atom.", "A label such as Ca1 counts that element's sites, in the structure's order.", "Through its 6 P, Ca1 shares edges with 6 Ca, 4 Pa and 2 Sc, and corners with 6 Sc. Through its 6 P, Ca2 shares edges with 6 Ca, 2 Pa and 4 Sc, and corners with 6 Pa. Through its 6 P, Pa shares edges with 6 Ca, 2 Pa and 4 Sc, and corners with 6 Ca. Through its 6 P, Sc shares edges with 6 Ca, 4 Pa and 2 Sc, and corners with 6 Ca.", "Our list of phases has no other structure of this formula, so none was compared.", "Few compounds of Pa have been made, so a missing competing phase is likelier than usual.", "Protactinium has no stable isotope, so this crystal is radioactive."], "caution": "Some of these results are doubtful; see the notes after them.", "values": {"formation_energy_eV_per_atom": -1.51, "energy_above_hull_meV_per_atom": 26, "cohesive_energy_eV_per_atom": 5.02, "band_gap_eV": 0.61, "gap_is_direct": true, "least_direct_gap_eV": 0.61, "density_g_per_cm3": 4.36, "volume_Å3_per_atom": 22.84, "magnetic_order": "none", "formation_energy_with_spin_orbit_eV_per_atom": -1.519, "band_gap_with_spin_orbit_eV": 0.56, "least_direct_gap_with_spin_orbit_eV": 0.56, "dimensions_of_bonding": 3, "is_polar": false, "nearest_neighbours_Å": {"Pa–P": 2.72, "Sc–P": 2.72, "Ca–P": 2.93}, "neighbours": {"Ca1": "6 P (2 at 2.93 and 4 at 2.95 Å) [CaP₆ octahedron, angles 85 to 95°]", "Ca2": "6 P at 2.93 Å [CaP₆ octahedron, angles 85 to 95°]", "Pa": "6 P (2 at 2.72 and 4 at 2.77 Å) [PaP₆ octahedron, angles 87 to 93°]", "Sc": "6 P (2 at 2.72 and 4 at 2.75 Å) [ScP₆ octahedron, angles 86 to 94°]", "P1": "1 Sc at 2.72 Å, 2 Pa at 2.77 Å and 3 Ca at 2.93 Å", "P2": "1 Pa at 2.72 Å, 2 Sc at 2.75 Å and 3 Ca (1 at 2.93 and 2 at 2.95 Å)"}, "shortest_distances_of_other_pairs_Å": {"Ca–Ca": 3.97, "Pa–Sc": 3.97}, "lowest_mixture_of_other_formulas": [{"formula": "Ca2PaP3", "space_group": "C2/m", "share_of_atoms": 0.75, "formation_energy_eV_per_atom": -1.483, "structure_is_from": "Alexandria"}, {"formula": "ScP", "space_group": "Fm-3m", "share_of_atoms": 0.25, "formation_energy_eV_per_atom": -1.693, "structure_is_from": "the Materials Project"}], "energy_above_that_mixture_meV_per_atom": 26}, "structure": {"cell": {"a": 6.85, "b": 4.03, "c": 7.004, "beta": 109.05}, "sites": [["Ca", "1a", 0, 0, 0], ["Ca", "1e", 0.5, 0.5, 0], ["Pa", "1f", 0, 0.5, 0.5], ["Sc", "1g", 0.5, 0, 0.5], ["P", "2m", 0.245, 0, 0.7269], ["P", "2n", 0.2588, 0.5, 0.2767]], "relaxed_in": "r²SCAN", "before_relaxation": {"source": "a calculated one from the Alexandria database", "space_group": "P2/m", "cell": {"a": 6.848, "b": 4.035, "c": 7.003, "beta": 109.15}, "sites": [["Ca", "1a", 0, 0, 0], ["Ca", "1e", 0.5, 0.5, 0], ["Pa", "1f", 0, 0.5, 0.5], ["Sc", "1g", 0.5, 0, 0.5], ["P", "2m", 0.2448, 0, 0.7262], ["P", "2n", 0.2592, 0.5, 0.2769]]}}, "notes_on_the_results": {"notes": ["With a gap as narrow as this crystal's, r²SCAN can put the wrong valley lowest, as it does in Ge.", "The formation energy is relative to fcc Ca, tetragonal Pa, hcp Sc (ferromagnetic in r²SCAN, unlike the real metal; the moments lower that metal by about 40 meV per Sc atom) and black P (measured enthalpies usually start from red P or else from white P, which lies higher).", "No moments survive from a start with parallel spins.", "The band gap is direct, at Γ.", "Spin–orbit coupling changes the gap by at most a third, and on average narrows the direct gaps by under a third of the least one, so the bands are taken not to be inverted by it.", "At its size, the gap in r²SCAN is typically 20 to 40% too narrow, by our tests, and can be under half the real one."]}, "run_times": {"relaxation_and_ground_state": ["The learned potential PET-MAD, first guess at the structure, which DFT may not use (8 atoms): 7 s on 4 vCPUs (AMD EPYC).", "r²SCAN single point, 4 runs (8 atoms): from 7 s (60 k-points) to 26 s (256 k-points) on 4 vCPUs (Intel Xeon), summing to 58 s.", "r²SCAN relaxation (8 atoms, 96 k-points, 5 steps): 30 s on 4 vCPUs (Intel Xeon).", "r²SCAN single point with band energies (8 atoms, 120 k-points, bands at 216 k-points): 8 s on 16 vCPUs (Intel Xeon).", "r²SCAN single point with band energies (8 atoms, 120 k-points, bands at 32 k-points): 16 s on 4 vCPUs (Intel Xeon).", "r²SCAN+SOC single point with band energies, 2 runs (8 atoms, 60 k-points): 10 s (with a search for the band edges over many further k-points) and 14 s (bands at 12 k-points) on 16 vCPUs (Intel Xeon).", "Together these used 16 vCPU-minutes."]}}